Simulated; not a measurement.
{"formula": "Ba2La3Si3O12F", "space_group": "P6_3/m", "property": "dielectric response", "method": {"name": "r²SCAN perturbation theory, at 0 K", "program": "dft", "known_error": "In our tests against measurements, in r²SCAN, electronic permittivities of main-group and closed-shell compounds were typically 4% too high (65 crystals), and static ones under 20 were 4% off (85, mostly measured at room temperature)."}, "notes": ["The indices and the reflectance, at normal incidence, hold well below the gap and above the vibrations, and the polarisability is by Clausius and Mossotti's relation. A single permittivity is a mean over directions, and the single index and the reflectance follow from the mean electronic permittivity. The principal indices are listed lowest first, and the birefringence is their spread.", "Tensors have x along a and y in the plane of a and b, and a Born tensor is that of the atom at its site's listed position, with a row for each direction of the field. An element's sites are numbered in the structure's order.", "The listed frequencies are harmonic, at Γ and transverse, with each degenerate set given once. Stability away from Γ wasn't calculated.", "The remaining notes are on the crystal's structure and ground state.", "The gap in r²SCAN is typically 20 to 30% too narrow, by our tests."], "structure": {"cell": {"a": 9.937, "c": 7.395}, "sites": [["Ba", "4f", "1/3", "2/3", 0.0029], ["La", "6h", 0.2566, 0.0071, 0.25], ["Si", "6h", 0.0193, 0.638, 0.25], ["O", "6h", 0.0906, 0.5211, 0.25], ["O", "6h", 0.457, 0.2882, 0.25], ["O", "12i", 0.0866, 0.7555, 0.0752], ["F", "2a", 0, 0, 0.25]], "relaxed_in": "r²SCAN", "starting_structure": "a calculated one from the Open Quantum Materials Database"}, "values": {"static_permittivity": 12.8, "electronic_permittivity": 3.28, "ionic_permittivity": 9.56, "refractive_index": 1.81, "principal_refractive_indices": [1.81, 1.814, 1.814], "birefringence": 0.004, "reflectance_below_the_gap": 0.083, "electronic_polarisability_Å3_per_formula_unit": 32.6, "static_permittivity_tensor": [[12.4, 0, 0], [0, 12.4, 0], [0, 0, 13.7]], "electronic_permittivity_tensor": [[3.29, 0, 0], [0, 3.29, 0], [0, 0, 3.27]], "born_charges_e": [{"site": "Ba", "mean": 2.69, "tensor": [[2.65, -0.04, 0], [0.04, 2.65, 0], [0, 0, 2.78]]}, {"site": "La", "mean": 4.12, "tensor": [[3.74, 0, 0], [0.05, 4.53, 0], [0, 0, 4.08]]}, {"site": "Si", "mean": 3.04, "tensor": [[3.27, 0.1, 0], [-0.13, 3.05, 0], [0, 0, 2.81]]}, {"site": "O1", "mean": -2.13, "tensor": [[-2.17, 0.46, 0], [0.52, -2.74, 0], [0, 0, -1.48]]}, {"site": "O2", "mean": -2.11, "tensor": [[-2.44, 0.21, 0], [0.2, -2.27, 0], [0, 0, -1.62]]}, {"site": "O3", "mean": -2.11, "tensor": [[-1.57, -0.17, -0.19], [-0.13, -2.06, 0.09], [-0.18, 0.11, -2.7]]}, {"site": "F", "mean": -1.48, "tensor": [[-1.87, -0.03, 0], [0.03, -1.87, 0], [0, 0, -0.69]]}], "infrared_active_frequencies_cm-1": [86, 93, 99, 139, 157, 181, 185, 222, 234, 254, 294, 393, 434, 477, 500, 516, 835, 842, 905, 953], "permittivity_that_each_adds": [0.55, 0.65, 0.08, 0.54, 0.0, 2.34, 2.54, 1.69, 0.01, 0.04, 0.15, 0.0, 0.04, 0.17, 0.07, 0.16, 0.0, 0.19, 0.34, 0.0], "other_optical_frequencies_cm-1": [64, 66, 81, 83, 86, 96, 109, 110, 112, 124, 130, 130, 134, 147, 151, 152, 162, 174, 185, 186, 192, 194, 202, 212, 215, 217, 225, 229, 237, 241, 244, 254, 260, 261, 284, 345, 346, 358, 387, 410, 434, 471, 497, 504, 514, 516, 518, 539, 548, 548, 833, 836, 842, 848, 856, 868, 889, 891, 894, 933, 936, 972], "highest_polar_longitudinal_frequency_cm-1": 984}, "ground_state": {"method": "r²SCAN", "program": "dft", "energy_above_hull_meV_per_atom": 0, "magnetic_order": "none"}, "notes_on_the_results": {"notes": ["Of the 9.56 that the ions add to the mean permittivity, 2.54 comes from the vibration at 185 cm⁻¹ (kinetic energy 46% O, 38% La and 13% Si), 2.34 from that at 181 cm⁻¹ (52% O, 20% Si, 14% Ba and 13% La) and 1.69 from that at 222 cm⁻¹ (42% O, 24% F, 20% La and 13% Si). The lowest vibration that adds 0.1 or more is at 86 cm⁻¹ (47% La, 26% Ba and 19% O), and adds 0.55. The polar vibrations' mean frequency, weighted by what each adds and taken over inverse squares, is 160 cm⁻¹.", "The lowest optical vibration's kinetic energy is 63% Ba, 18% O and 16% La, and the highest one's 53% O and 47% Si.", "The structure's symmetry forbids piezoelectricity."]}, "run_times": {"this_property": ["r²SCAN DFPT Γ-point phonons, permittivity and Born charges with their ground state (42 atoms, 3×3×3 k-mesh, further k-points of its own for the field's response): 2.7 min on 16 vCPUs (AMD EPYC)."]}}